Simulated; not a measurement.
{"material": "amorphous Hf₃₅Ti₃₅Zr₃₀ oxide", "nominal_atomic_percent": {"Hf": 11.67, "O": 66.67, "Ti": 11.67, "Zr": 10.0}, "how_its_cells_were_made": "The learned potential PET-MAD-S 1.6 cooled 6 melts of about 101 atoms (starting temperature 4100 to 4500 K) at 91 to 98 K/ps, with its pressure corrected to DFT's, to 45% of their starting temperature, and then to 300 K in a few ps. VASP, in r²SCAN+rVV10 without spin, then relaxed each glass's atoms and volume at 0 K. Springs kept the hot anions from pairing. So fast a quench leaves more disorder than a real glass has, and the composition may really crystallise or unmix.", "cell": "Number 5 of 6. One cell's values scatter about the glass's.", "atoms_in_the_cell": {"Hf": 12, "O": 68, "Ti": 12, "Zr": 10}, "structure": {"method": "A learned potential's quench, last relaxed in r²SCAN+rVV10 by our DFT code.", "cubic_cell_side_angstrom": 10.562, "positions_angstrom": {"Hf": [[2.61, 2.31, 7.54], [0.92, 5.33, 8.34], [5.83, 4.55, 7.43], [6.0, 8.84, 0.5], [9.5, 9.83, 5.26], [1.78, 7.89, 10.44], [5.1, 7.44, 8.12], [9.58, 6.35, 5.23], [6.84, 4.65, 0.08], [0.09, 10.52, 8.36], [9.68, 6.5, 1.07], [7.29, 10.06, 8.26]], "O": [[8.78, 2.85, 6.18], [5.43, 6.16, 3.91], [1.59, 2.85, 3.45], [9.28, 4.6, 1.74], [8.91, 0.45, 7.29], [3.75, 5.09, 1.48], [3.94, 1.29, 10.38], [10.15, 3.94, 9.16], [9.92, 1.39, 9.69], [0.01, 8.49, 0.9], [5.28, 3.34, 10.54], [2.48, 6.12, 9.5], [6.83, 6.39, 7.33], [0.04, 0.96, 4.84], [3.64, 8.71, 7.34], [2.38, 9.78, 0.26], [4.74, 1.02, 4.55], [1.81, 1.0, 8.97], [3.83, 4.07, 4.66], [0.39, 2.09, 7.35], [10.21, 9.53, 3.3], [2.74, 9.05, 5.06], [1.78, 4.2, 6.62], [5.57, 7.29, 1.72], [1.79, 6.63, 6.86], [2.71, 7.66, 1.8], [0.55, 6.24, 2.49], [5.61, 10.35, 9.62], [5.55, 9.19, 4.22], [1.51, 8.91, 8.65], [8.01, 0.43, 4.55], [8.06, 6.22, 10.4], [2.8, 6.54, 4.13], [6.36, 0.8, 6.6], [5.27, 5.62, 9.4], [7.42, 4.14, 8.56], [7.89, 5.65, 4.28], [4.0, 1.8, 2.43], [1.07, 3.95, 0.92], [7.04, 9.48, 2.33], [6.87, 2.61, 3.74], [7.85, 2.96, 0.16], [3.83, 0.69, 7.41], [2.08, 10.34, 2.86], [0.0, 6.65, 9.69], [6.08, 8.95, 7.04], [8.01, 9.62, 0.0], [4.24, 3.48, 8.06], [6.71, 8.05, 9.26], [8.33, 8.12, 5.04], [2.03, 3.59, 9.15], [2.37, 1.89, 5.59], [1.33, 1.49, 1.05], [4.6, 9.95, 1.7], [9.18, 0.77, 1.77], [6.49, 1.24, 1.51], [9.72, 5.94, 7.16], [0.38, 7.85, 5.08], [4.17, 8.24, 9.85], [6.32, 3.74, 5.73], [8.47, 7.58, 2.21], [0.58, 9.83, 6.56], [9.05, 8.78, 8.22], [0.12, 4.82, 4.62], [6.7, 4.43, 2.1], [7.19, 1.46, 8.94], [9.79, 2.79, 3.28], [4.36, 5.96, 6.73]], "Ti": [[2.96, 5.47, 5.65], [0.37, 4.34, 2.61], [3.34, 2.42, 4.11], [4.02, 6.47, 2.51], [5.97, 1.63, 10.36], [6.46, 4.58, 3.99], [7.31, 1.85, 5.47], [0.77, 2.6, 10.19], [8.89, 9.47, 1.55], [1.85, 8.46, 6.59], [5.56, 0.27, 2.96], [3.01, 0.63, 1.34]], "Zr": [[6.87, 7.71, 3.59], [0.31, 2.85, 5.43], [0.35, 0.96, 2.85], [8.12, 2.62, 2.12], [4.72, 10.04, 5.94], [8.85, 2.6, 8.32], [8.42, 6.93, 8.52], [3.48, 10.16, 9.12], [1.58, 8.39, 3.42], [3.65, 4.5, 10.07]]}}, "density": {"method": "The volume that VASP's r²SCAN+rVV10 gave after the learned potential's quench.", "known_error": "It was 4% from the measured density (root mean square) in 45 oxide glasses and dense films.", "g_per_cm3": 6.65}, "thermal_conductivity": {"method": "Calculated by the harmonic theory of Allen and Feldman, in r²SCAN+rVV10 without spin, by our plane-wave PAW DFT code. That relaxed the cell's atoms again at its volume, to 0.003 eV/Å, and found its force constants by perturbation theory, at 500 eV and Γ. They were interpolated to 4×4×4 wavevectors, with the long-ranged forces of the Born charges. A mode's diffusivity sums its couplings to the others by the heat flux, and we gave that sum's delta function a Gaussian's standard deviation of 1.2 meV, which is four spacings of the lower half of the modes. The modes have Bose–Einstein statistics, and the structure is frozen at every temperature. Anharmonicity, the long free paths of sound waves, any electrons' heat and a film's interfaces are left out.", "known_error": "It usually reads low, and it failed its check on films. For about 55 bulk oxide glasses at room temperature, it gave a median 0.8 of the measured value, and 0.65 to 1.1 for eight in ten. About a quarter of those were measured as diffusivities, which we multiplied by our own heat capacities. For 19 oxide and nitride films the median was 0.8 too, but that range was 0.5 to 1.6, and it predicted the changes between one laboratory's films no better than assuming none. In–Zn and In–Ga–Zn oxides read 0.45 to 0.75, and no oxide of Hf or Zr could be checked. Other temperatures are nearly unchecked, and the cold values can be much lower still, as Si₃N₄'s was at 100 K.", "at_300_k_w_per_m_k": 0.999, "along_x_y_and_z_at_300_k_w_per_m_k": [0.992, 0.987, 1.02], "by_temperature_w_per_m_k": {"100 K": 0.442, "150 K": 0.649, "200 K": 0.806, "250 K": 0.919, "300 K": 0.999, "400 K": 1.1, "500 K": 1.16, "600 K": 1.19}}, "dielectric_response": {"method": "Perturbation theory in r²SCAN+rVV10 by our DFT code, on a shifted 2×2×2 mesh, with the ions' part from the harmonic modes at Γ. One soft mode can dominate that part in a cell.", "known_error": "These weren't themselves checked against measurements. In 356 oxide cells both constants were a median 2% above those of a method in VASP, whose static constant erred by about 25% against measured oxides. That one was 1.6 to 1.8 times too high for five of nine films with much La or Zr, and only 0.4 to 0.6 of the four highest measured constants, those of Nb₂O₅, SrTa₂O₆, LaLuO₃ and a bismuth borate.", "electronic_dielectric_constant": 5.07, "static_dielectric_constant": 24.6, "mean_born_charges_e": {"Hf": 5.24, "O": -2.59, "Ti": 5.04, "Zr": 5.24}}, "run_times": ["r²SCAN+rVV10 relaxation, perturbation theory with a field and Allen–Feldman sums in our DFT code (102 atoms): 914 s on 16 vCPUs (Intel Xeon)."]}